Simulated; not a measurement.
{"formula": "FeRh2Pd", "space_group": "P4/mmm", "property": "band gap", "method": {"name": "HSE06, without phonons or spin–orbit coupling", "program": "dft", "known_error": "In our tests HSE06 closed several narrow gaps, of up to 0.3 eV, and an optical one of 0.75 eV. A zero can also be false where the real crystal has a lower symmetry."}, "notes": ["The remaining notes are on the crystal's structure and ground state.", "r²SCAN puts the magnetic metals Cr, Fe and Co too low in energy beside many of their compounds, so one that has been made can seem unstable, most of all where that element is among its competing phases.", "r²SCAN can give a metal moments that are too large, or that the real one lacks, and can choose the wrong order."], "caution": "The crystal's structure or ground state is in some doubt; see the notes after the results.", "structure": {"cell": {"a": 2.749, "c": 7.278}, "sites": [["Fe", "1a", 0, 0, 0], ["Rh", "2h", 0.5, 0.5, 0.2293], ["Pd", "1b", 0, 0, 0.5]], "relaxed_in": "r²SCAN", "starting_structure": "a calculated one from the Alexandria database"}, "values": {"band_gap_eV": 0.0}, "ground_state": {"method": "r²SCAN", "program": "dft", "energy_above_hull_meV_per_atom": 89, "band_gap_eV": 0.0, "magnetic_order": "antiferromagnetic"}, "notes_on_the_results": {"notes": ["The remaining notes are on the crystal's structure and ground state.", "A non-collinear magnetic order, of which none was calculated, is likely to be lower.", "In its magnetic order, a distortion shifts atoms by up to 0.03 Å, which is averaged out in the structure that is given."]}, "run_times": {"this_property": ["HSE06 single point with band energies (16 atoms, 72 k-points, bands at 15 k-points, spin-polarised): 3.7 min on 16 vCPUs (Intel Xeon).", "HSE06 single point (16 atoms, 72 k-points, spin-polarised): 2.0 min on 16 vCPUs (Intel Xeon).", "Together these used 91 vCPU-minutes."]}}